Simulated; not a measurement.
{"material": "amorphous Al₀.₇Nb₀.₃O₁.₈ on monolayer WS₂", "family": "amorphous insulators on monolayer channels", "design": {"channel": "WS2", "host": "Al", "guest": "Nb", "share": 0.3, "nitrogen": 0}, "what": "one periodic stack of amorphous Al₀.₇Nb₀.₃O₁.₈ and monolayer WS₂, with two interfaces", "formula": "Al31Nb13W12H8O83S24", "method": "A stack is periodic, with one perfect trigonal prismatic sheet of 12 formula units between the two faces of a film of the insulator. The film was melted and quenched alone by the learned potential PET-MAD, with every mass set to 25 u, and four hydrogens on each face, which extra anions balance (two H₂O in an oxide). Restraints kept it within 21 Å, the anions apart, and each hydrogen on an anion near its face. That potential, with D3's dispersion, laid the sheet on the film and set the stack's height. Then r²SCAN+rVV10 relaxed its atoms for up to about eight steps at Γ, and r²SCAN at one other k-point lined up the sheet and the film's middle by the potentials at their atoms. The insulator's edges are medians over 6 cells of the glass alone, which PET-MAD quenched and r²SCAN relaxed. They are from PBE0 with 1/ε∞ of exact exchange, in one snapshot of PET-MAD's zero-point and 300 K vibrations. The sheet is cut from the 2H crystal, as r²SCAN+rVV10 relaxes that. Its edges are the free sheet's in HSE06, each moved as spin–orbit coupling moves r²SCAN's. The code is our DFT code, but for the crystal, the spin–orbit shifts and the glass's ε∞, which are VASP's.", "check_against_measurements": {"summary": "This method failed its check, against 20 barriers for holes by photoemission on MoS₂ and WS₂ of one or more layers. A change of insulator was 1.31 eV off (root mean square), where 0.5 was allowed and predicting no change gives 1.28. The values were 1.0 eV off, and the worst, one each of TiO₂ and ZnO, 2.5 eV. Three changes of channel on silica were 0.95 eV off, against 0.57. Six conduction edges by internal photoemission were from 0.4 eV too low to 1.4 eV too high. These figures are from before hydrogen was tethered to the anions in the melt. The channel's gap, which the barrier for electrons subtracts, is unchecked, as are the density, the permittivity and the bonds.", "properties": {}}, "caveats": ["The barriers rest on the dipoles of the film's faces, which the potential and the assumed amount of hydrogen set, and the standard errors leave that out. The potential feels no long-range field, and nothing keeps a film unpolarised. So a stack's barriers are for the film's middle, between faces whose own can differ by 2 eV. An insulator that is grown on a sheet may meet it quite differently, and its screening of the sheet's gap isn't included.", "A stack has a gap if r²SCAN gives it over 0.3 eV at its one k-point. The others are averaged in, and the mean is unsound if they are the majority.", "By our own rule, a cell is partly crystallised if its cations' strongest Bragg peak is over half a perfect crystal's. Glassy ones have 0.15 to 0.4 of it, and some lie between.", "The hybrid's gaps of these glasses can miss those of real films by about 2 eV either way. Silica's is 9.9 eV against a measured 8.9 (Afanas'ev and Stesmans, 2000).", "The quick quench leaves defects in some films, such as molecules of water, or silicon with under four anions."], "against_photoemission": "This very pair wasn't compared. In the check's Al₂O₃ on monolayer WS₂, the barrier for holes is 0.32 eV above one group's measured value. This design may miss by another amount.", "this_stack": {"electron_barrier_ev": 1.448, "hole_barrier_ev": 2.452, "r2scan_gap_at_one_k_point_ev": 2.072}, "mean_of_all_stacks": {"electron_barrier_ev": 0.764, "hole_barrier_ev": 3.139, "percent_with_a_gap": 100.0}, "partly_crystallised": false, "strongest_bragg_peak_of_the_cations": 0.2, "closest_pair_across_without_hydrogen": {"atoms": "S–O", "angstrom": 2.96}, "hydrogens_on_no_anion": 0, "quench_ps": 15.0, "structure_from_learned_potential": {"lattice_angstrom": [[10.97, 0.0, 0.0], [-5.485, 9.5, 0.0], [0.0, 0.0, 26.083]], "sites_fractional": [["W", 0.1821, 0.6808, 0.0605], ["S", 0.8479, 0.3476, 0.001], ["S", 0.8494, 0.35, 0.1198], ["W", 0.3489, 0.0149, 0.0607], ["S", 0.0156, 0.6811, 0.0006], ["S", 0.0161, 0.6803, 0.1204], ["W", 0.1817, 0.1805, 0.0616], ["S", 0.848, 0.8474, 0.0015], ["S", 0.849, 0.8475, 0.1213], ["W", 0.3483, 0.5142, 0.0613], ["S", 0.0149, 0.1801, 0.0016], ["S", 0.0152, 0.1824, 0.121], ["W", 0.516, 0.8479, 0.0607], ["S", 0.1825, 0.5139, 0.0009], ["S", 0.1811, 0.515, 0.1206], ["W", 0.5158, 0.3478, 0.0618], ["S", 0.1816, 0.0148, 0.0012], ["S", 0.1821, 0.0135, 0.1209], ["W", 0.6817, 0.6808, 0.0614], ["S", 0.3497, 0.3475, 0.0025], ["S", 0.3478, 0.3477, 0.1215], ["W", 0.8483, 0.0139, 0.0615], ["S", 0.5149, 0.6801, 0.0013], ["S", 0.5143, 0.6813, 0.1211], ["W", 0.6821, 0.1816, 0.061], ["S", 0.3492, 0.8481, 0.0008], ["S", 0.3494, 0.8486, 0.1195], ["W", 0.8485, 0.5151, 0.0604], ["S", 0.5156, 0.1819, 0.0013], ["S", 0.5154, 0.1804, 0.1211], ["W", 0.0149, 0.847, 0.061], ["S", 0.6809, 0.5142, 0.0012], ["S", 0.6833, 0.5148, 0.1212], ["W", 0.0152, 0.3481, 0.0606], ["S", 0.6828, 0.0152, 0.0012], ["S", 0.6818, 0.0155, 0.121], ["O", 0.8624, 0.4087, 0.5567], ["Al", 0.1571, 0.2888, 0.3461], ["O", 0.2139, 0.6441, 0.7546], ["O", 0.6676, 0.9973, 0.6983], ["O", 0.2157, 0.3134, 0.9015], ["O", 0.3253, 0.3398, 0.5839], ["O", 0.4946, 0.3512, 0.8383], ["Nb", 0.9378, 0.7827, 0.677], ["Al", 0.9063, 0.5256, 0.5023], ["Al", 0.2453, 0.7115, 0.8183], ["O", 0.7109, 0.4484, 0.7506], ["Al", 0.6856, 0.8155, 0.4478], ["Al", 0.327, 0.2708, 0.8059], ["O", 0.2241, 0.7326, 0.2173], ["O", 0.6459, 0.146, 0.5161], ["Nb", 0.7099, 0.0397, 0.5521], ["O", 0.3114, 0.6876, 0.5205], ["O", 0.0244, 0.1023, 0.3571], ["O", 0.1793, 0.6789, 0.6561], ["O", 0.6982, 0.9568, 0.7979], ["Al", 0.3877, 0.6017, 0.393], ["O", 0.0541, 0.7711, 0.7278], ["O", 0.4683, 0.5624, 0.3429], ["O", 0.6429, 0.8722, 0.5093], ["Nb", 0.8939, 0.3034, 0.2963], ["Al", 0.0942, 0.3779, 0.4493], ["O", 0.6905, 0.9013, 0.3891], ["Nb", 0.0985, 0.2107, 0.6975], ["O", 0.2907, 0.272, 0.6784], ["O", 0.3324, 0.0631, 0.6409], ["O", 0.8347, 0.6059, 0.6474], ["O", 0.4497, 0.2029, 0.3846], ["O", 0.7517, 0.3783, 0.8488], ["O", 0.6991, 0.5482, 0.3153], ["O", 0.1333, 0.0587, 0.7258], ["O", 0.199, 0.0676, 0.546], ["O", 0.9019, 0.9175, 0.4459], ["Al", 0.8787, 0.0238, 0.7957], ["O", 0.2702, 0.987, 0.2691], ["Al", 0.5614, 0.8871, 0.3422], ["O", 0.4276, 0.2732, 0.7501], ["Al", 0.5077, 0.4375, 0.5908], ["Al", 0.8375, 0.9725, 0.3375], ["O", 0.4349, 0.3287, 0.4925], ["O", 0.2691, 0.9536, 0.3748], ["Al", 0.3129, 0.1172, 0.7063], ["Al", 0.684, 0.3129, 0.5334], ["Al", 0.2015, 0.9605, 0.5937], ["O", 0.6662, 0.8636, 0.294], ["Al", 0.0199, 0.0873, 0.4252], ["O", 0.4451, 0.7408, 0.6005], ["O", 0.9686, 0.2096, 0.4366], ["O", 0.5643, 0.4611, 0.4117], ["O", 0.972, 0.7318, 0.2481], ["O", 0.9244, 0.1079, 0.7353], ["Al", 0.4446, 0.4168, 0.7057], ["O", 0.0418, 0.8918, 0.6244], ["O", 0.7233, 0.4533, 0.4914], ["O", 0.5441, 0.5688, 0.5425], ["Al", 0.2619, 0.509, 0.7538], ["O", 0.189, 0.7009, 0.4281], ["O", 0.2324, 0.0972, 0.827], ["O", 0.3885, 0.7543, 0.3632], ["Al", 0.5439, 0.8904, 0.6458], ["O", 0.1226, 0.4914, 0.5936], ["O", 0.1431, 0.7917, 0.8294], ["Nb", 0.5567, 0.9705, 0.7647], ["O", 0.2113, 0.5457, 0.8413], ["O", 0.8747, 0.4465, 0.3219], ["O", 0.3193, 0.9673, 0.4739], ["Al", 0.2425, 0.7873, 0.7125], ["O", 0.9178, 0.673, 0.3974], ["Nb", 0.26, 0.249, 0.522], ["O", 0.4876, 0.6664, 0.4523], ["O", 0.525, 0.2775, 0.2926], ["O", 0.8092, 0.1218, 0.3227], ["O", 0.8933, 0.1801, 0.5523], ["O", 0.5627, 0.3026, 0.5798], ["O", 0.7257, 0.6831, 0.4675], ["O", 0.139, 0.4085, 0.7009], ["O", 0.8215, 0.8498, 0.6943], ["Nb", 0.8879, 0.6658, 0.3268], ["O", 0.8408, 0.2784, 0.2256], ["Al", 0.1578, 0.8055, 0.2591], ["O", 0.9614, 0.3737, 0.893], ["O", 0.5669, 0.4648, 0.6558], ["O", 0.9682, 0.1728, 0.8355], ["Nb", 0.2181, 0.783, 0.4912], ["O", 0.4247, 0.8557, 0.699], ["Al", 0.0736, 0.4931, 0.6589], ["O", 0.2214, 0.8209, 0.57], ["Al", 0.2611, 0.6854, 0.5928], ["O", 0.5547, 0.0288, 0.6024], ["O", 0.0025, 0.7136, 0.496], ["O", 0.4193, 0.8454, 0.8103], ["Al", 0.9015, 0.7577, 0.451], ["O", 0.8975, 0.4111, 0.6764], ["O", 0.0231, 0.4672, 0.4839], ["O", 0.7208, 0.942, 0.6139], ["O", 0.1099, 0.7187, 0.3195], ["Al", 0.8203, 0.0049, 0.6746], ["O", 0.9496, 0.9108, 0.8034], ["Nb", 0.7357, 0.424, 0.683], ["Al", 0.3127, 0.082, 0.4238], ["O", 0.2186, 0.4383, 0.399], ["Al", 0.5899, 0.5053, 0.4773], ["O", 0.4258, 0.5465, 0.7335], ["O", 0.5891, 0.1481, 0.7834], ["O", 0.1538, 0.3463, 0.5104], ["O", 0.5183, 0.0114, 0.3202], ["O", 0.081, 0.3526, 0.3029], ["Nb", 0.1253, 0.9276, 0.7919], ["Al", 0.5093, 0.1528, 0.6208], ["O", 0.8793, 0.8317, 0.3271], ["Al", 0.2366, 0.7802, 0.3675], ["O", 0.1918, 0.1332, 0.4461], ["Nb", 0.0956, 0.349, 0.8592], ["O", 0.2958, 0.9655, 0.7419], ["O", 0.9889, 0.1324, 0.6424], ["Al", 0.4844, 0.6958, 0.5277], ["O", 0.5978, 0.2355, 0.6763], ["Al", 0.0105, 0.3692, 0.5456], ["Al", 0.6207, 0.3171, 0.8], ["Nb", 0.4118, 0.0986, 0.3172], ["O", 0.3088, 0.2879, 0.3313], ["Nb", 0.5081, 0.4115, 0.3461], ["O", 0.2178, 0.3446, 0.7903], ["H", 0.6468, 0.7672, 0.2929], ["H", 0.8097, 0.1903, 0.2083], ["H", 0.9262, 0.7622, 0.2241], ["H", 0.3239, 0.7754, 0.2129], ["H", 0.1822, 0.2208, 0.9158], ["H", 0.8693, 0.3609, 0.8785], ["H", 0.512, 0.3664, 0.8745], ["H", 0.7982, 0.479, 0.8525]]}, "structure_after_r2scan": {"lattice_angstrom": [[10.97, 0.0, 0.0], [-5.485, 9.5, 0.0], [0.0, 0.0, 26.083]], "sites_fractional": [["W", 0.2173, 0.7305, 0.0461], ["S", 0.8835, 0.3982, 0.9865], ["S", 0.8849, 0.398, 0.1065], ["W", 0.3846, 0.0641, 0.0461], ["S", 0.0507, 0.7302, 0.9857], ["S", 0.0515, 0.7314, 0.1064], ["W", 0.2181, 0.2308, 0.0462], ["S", 0.8837, 0.8965, 0.9857], ["S", 0.8847, 0.8973, 0.1061], ["W", 0.3842, 0.5644, 0.0465], ["S", 0.0513, 0.2309, 0.9857], ["S", 0.0507, 0.2306, 0.106], ["W", 0.551, 0.8975, 0.046], ["S", 0.2177, 0.5639, 0.9858], ["S", 0.2169, 0.564, 0.1065], ["W", 0.5517, 0.3974, 0.047], ["S", 0.2181, 0.0643, 0.9857], ["S", 0.2175, 0.0635, 0.1062], ["W", 0.7174, 0.7305, 0.0462], ["S", 0.3868, 0.3989, 0.987], ["S", 0.384, 0.3973, 0.1068], ["W", 0.8842, 0.0636, 0.0458], ["S", 0.5507, 0.7304, 0.986], ["S", 0.551, 0.7311, 0.1065], ["W", 0.718, 0.231, 0.0463], ["S", 0.3842, 0.8972, 0.9858], ["S", 0.3843, 0.8972, 0.1061], ["W", 0.8846, 0.5646, 0.0465], ["S", 0.5515, 0.2314, 0.9861], ["S", 0.551, 0.2298, 0.1067], ["W", 0.0509, 0.8971, 0.0458], ["S", 0.7174, 0.5635, 0.9863], ["S", 0.7184, 0.5647, 0.1068], ["W", 0.0508, 0.3978, 0.046], ["S", 0.7177, 0.0645, 0.9858], ["S", 0.7182, 0.0639, 0.1062], ["O", 0.8518, 0.4001, 0.5623], ["Al", 0.1469, 0.2845, 0.3508], ["O", 0.2002, 0.6234, 0.7552], ["O", 0.6594, 0.99, 0.703], ["O", 0.2447, 0.2807, 0.8826], ["O", 0.3154, 0.3324, 0.5902], ["O", 0.489, 0.3121, 0.8459], ["Nb", 0.931, 0.7778, 0.6825], ["Al", 0.8957, 0.5178, 0.5082], ["Al", 0.2304, 0.6778, 0.8198], ["O", 0.6968, 0.4282, 0.7571], ["Al", 0.6771, 0.8095, 0.4516], ["Al", 0.3114, 0.239, 0.818], ["O", 0.2115, 0.747, 0.2112], ["O", 0.6382, 0.1387, 0.5212], ["Nb", 0.7008, 0.0312, 0.5574], ["O", 0.3014, 0.6759, 0.5236], ["O", 0.012, 0.099, 0.3623], ["O", 0.1732, 0.669, 0.6586], ["O", 0.6818, 0.918, 0.801], ["Al", 0.3772, 0.595, 0.3979], ["O", 0.0416, 0.7476, 0.7313], ["O", 0.4561, 0.5544, 0.3475], ["O", 0.634, 0.8649, 0.5138], ["Nb", 0.8899, 0.3043, 0.2966], ["Al", 0.0845, 0.3716, 0.455], ["O", 0.6806, 0.8984, 0.3931], ["Nb", 0.0888, 0.1917, 0.7072], ["O", 0.2783, 0.2465, 0.6862], ["O", 0.3237, 0.0453, 0.6467], ["O", 0.8204, 0.5992, 0.655], ["O", 0.4356, 0.1947, 0.3906], ["O", 0.7555, 0.3579, 0.8503], ["O", 0.6898, 0.5459, 0.3208], ["O", 0.1114, 0.0225, 0.7279], ["O", 0.1981, 0.0618, 0.5521], ["O", 0.8887, 0.9108, 0.4499], ["Al", 0.8613, 0.9805, 0.7995], ["O", 0.2603, 0.9847, 0.2736], ["Al", 0.5489, 0.8816, 0.347], ["O", 0.4128, 0.2446, 0.7586], ["Al", 0.4975, 0.4292, 0.5979], ["Al", 0.8268, 0.9707, 0.3402], ["O", 0.4243, 0.3237, 0.4977], ["O", 0.2525, 0.9448, 0.3784], ["Al", 0.2957, 0.0916, 0.7129], ["Al", 0.6731, 0.3044, 0.5391], ["Al", 0.1932, 0.9476, 0.5983], ["O", 0.6519, 0.8585, 0.2981], ["Al", 0.0067, 0.0818, 0.4301], ["O", 0.4367, 0.7316, 0.6036], ["O", 0.9562, 0.204, 0.4429], ["O", 0.5543, 0.4553, 0.417], ["O", 0.9616, 0.7336, 0.2509], ["O", 0.913, 0.0861, 0.7437], ["Al", 0.4317, 0.3903, 0.7153], ["O", 0.0307, 0.878, 0.6275], ["O", 0.7129, 0.445, 0.4971], ["O", 0.5361, 0.5608, 0.5484], ["Al", 0.2445, 0.4832, 0.7622], ["O", 0.1755, 0.6906, 0.4305], ["O", 0.2192, 0.057, 0.829], ["O", 0.3774, 0.747, 0.3677], ["Al", 0.5369, 0.8792, 0.6498], ["O", 0.115, 0.4789, 0.5989], ["O", 0.1252, 0.752, 0.8345], ["Nb", 0.5445, 0.9426, 0.7692], ["O", 0.2037, 0.5028, 0.8321], ["O", 0.8662, 0.4439, 0.3228], ["O", 0.3039, 0.9542, 0.4774], ["Al", 0.2359, 0.7696, 0.7156], ["O", 0.9149, 0.6765, 0.3994], ["Nb", 0.2512, 0.2414, 0.5279], ["O", 0.4795, 0.6605, 0.4565], ["O", 0.516, 0.2735, 0.2986], ["O", 0.8032, 0.121, 0.3221], ["O", 0.8836, 0.172, 0.5595], ["O", 0.5512, 0.2929, 0.5853], ["O", 0.7165, 0.6761, 0.4717], ["O", 0.1303, 0.3912, 0.7063], ["O", 0.8082, 0.8378, 0.6997], ["Nb", 0.8788, 0.6647, 0.329], ["O", 0.853, 0.2912, 0.2243], ["Al", 0.1482, 0.8045, 0.2604], ["O", 0.9583, 0.3476, 0.8827], ["O", 0.5511, 0.4461, 0.6637], ["O", 0.9533, 0.117, 0.8453], ["Nb", 0.2053, 0.7695, 0.4943], ["O", 0.419, 0.8337, 0.7041], ["Al", 0.0709, 0.4825, 0.665], ["O", 0.2107, 0.808, 0.5731], ["Al", 0.2516, 0.6734, 0.5957], ["O", 0.5471, 0.0194, 0.6073], ["O", 0.9913, 0.705, 0.4997], ["O", 0.4035, 0.8153, 0.814], ["Al", 0.8918, 0.7517, 0.4544], ["O", 0.8948, 0.4081, 0.683], ["O", 0.0158, 0.4631, 0.4902], ["O", 0.7122, 0.9309, 0.6186], ["O", 0.1041, 0.7134, 0.3199], ["Al", 0.8109, 0.9947, 0.6799], ["O", 0.9301, 0.8664, 0.806], ["Nb", 0.7299, 0.415, 0.6891], ["Al", 0.2959, 0.0704, 0.4282], ["O", 0.2086, 0.431, 0.4046], ["Al", 0.5811, 0.4986, 0.4827], ["O", 0.4097, 0.5136, 0.7467], ["O", 0.5818, 0.121, 0.7889], ["O", 0.1422, 0.3361, 0.5159], ["O", 0.5051, 0.006, 0.3265], ["O", 0.0756, 0.3529, 0.3076], ["Nb", 0.1085, 0.8881, 0.7961], ["Al", 0.5001, 0.1426, 0.6263], ["O", 0.8697, 0.8309, 0.3289], ["Al", 0.2246, 0.7727, 0.37], ["O", 0.1776, 0.1241, 0.4517], ["Nb", 0.0825, 0.3006, 0.8566], ["O", 0.2837, 0.9397, 0.7462], ["O", 0.9778, 0.1251, 0.6511], ["Al", 0.4765, 0.688, 0.5322], ["O", 0.5976, 0.2263, 0.6801], ["Al", 0.0002, 0.3599, 0.5514], ["Al", 0.6084, 0.2881, 0.8033], ["Nb", 0.3987, 0.0937, 0.3228], ["O", 0.2973, 0.2793, 0.3368], ["Nb", 0.4976, 0.405, 0.3515], ["O", 0.1833, 0.2893, 0.7886], ["H", 0.632, 0.7621, 0.2963], ["H", 0.8167, 0.2027, 0.2065], ["H", 0.9186, 0.7768, 0.2317], ["H", 0.3112, 0.7862, 0.2082], ["H", 0.2374, 0.2204, 0.9109], ["H", 0.8584, 0.3454, 0.869], ["H", 0.5146, 0.3358, 0.8814], ["H", 0.7936, 0.4587, 0.8536]]}, "definitions": "The barrier for holes is the channel's valence edge less the insulator's, and that for electrons is the insulator's conduction edge less the channel's. By our own rule, the glass's valence edge passes over one filled level for every 20 anions, which in oxides usually puts it 0.2 to 0.7 eV under the highest, and with nitrogen can put it further. Its conduction edge passes over up to as many empty levels that are spread over fewer than ten atoms.", "run_times": ["r²SCAN and HSE06 on the channel in our DFT code, 2 runs (3 to 12 atoms): 22 to 28 s each on 16 vCPUs (AMD EPYC, Intel Xeon).", "melt, quench and vibrations of the glass with PET-MAD, 6 runs (112 atoms): 2,189 to 4,916 s each on 4 vCPUs (AMD EPYC).", "r²SCAN relaxation of the glass in our DFT code, 6 runs (112 atoms): 214 to 673 s each on 16 vCPUs (AMD EPYC, Intel Xeon).", "levels of the glass in our DFT code, once with HSE06 and twice with dielectric-dependent PBE0, 6 runs (112 atoms): 176 to 560 s each on 16 vCPUs (AMD EPYC, Intel Xeon).", "melt and quench of the film with PET-MAD, 16 runs (135 atoms): 810 to 2,739 s each on 4 vCPUs (AMD EPYC, Intel Xeon).", "relaxation of the sheet on the film with PET-MAD and D3, 16 runs (171 atoms): 274 to 690 s each on 4 vCPUs (AMD EPYC, Intel Xeon).", "r²SCAN+rVV10 relaxation of the stack in our DFT code, 16 runs (171 atoms): 51 to 318 s each on 16 vCPUs (AMD EPYC, Intel Xeon)."]}